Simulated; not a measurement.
{"formula": "PrOs2Si2", "space_group": "I4/mmm", "property": "relaxed structure and formation energy", "method": {"name": "r²SCAN", "program": "our DFT code", "known_error": "On compounds of trivalent lanthanides with 4f in the core in our tests, it missed measured volumes by 1.5% and five formation enthalpies by 0.1 eV per atom on average. Its competing phases and elements may have used one too. Put on one zero, their energies agreed within 0.13 meV per atom in nine of ten, but about one magnetic run in fifty ended in another state."}, "notes": ["A learned potential took the relaxation's first steps, and DFT finished it. No distortion of lower symmetry was looked for, except any that an order of spins or orbitals brings, so the crystal may be unstable against one.", "The values with spin–orbit coupling rest on a further run, with no atom moved. All the others leave it out. The coupling's change in the states at the Fermi level is from a coarse mesh of k-points, which in our tests left it up to 0.06 per eV per atom off.", "The hull is built from a list of measured and predicted phases of these elements, in the same method. Most of those were relaxed by a learned potential and then loosely by DFT, which in a few left the potential's cell as it was.", "The states at the Fermi level are averaged over about 0.1 eV.", "The formation energy is relative to double hcp Pr, hcp Os and diamond Si.", "Our list of phases has no other structure of this formula, so none was compared.", "Pr is calculated as trivalent, with its 4f electrons held in the core, so their moment and levels are left out. Its PAW file is pslibrary's, regenerated with an added f projector that was set by agreement with VASP.", "Holding 4f in the core leaves false steps in formation energy from one lanthanide to the next. The energy above the hull mostly cancels these steps. A frozen 4f shell overstates the lanthanides' contraction. In our r²SCAN tests against measured cells, insulators' volumes were typically 2% too large with Pr or Nd and 1 to 2% too small with Dy to Tm, against 0.5% too large with Y, La or Lu.", "Its values with spin–orbit coupling are our DFT code's without it, plus the changes that VASP finds in r²SCAN, since our DFT code can't add it with our PAW files that hold 4f electrons in the core."], "structure": {"cell": {"a": 4.208, "c": 9.938}, "sites": [["Pr", "2a", 0, 0, 0], ["Os", "4d", 0, 0.5, 0.25], ["Si", "4e", 0, 0, 0.3645]], "relaxed_in": "r²SCAN", "before_relaxation": {"source": "a measured one from the Crystallography Open Database", "space_group": "I4/mmm", "cell": {"a": 4.168, "c": 9.901}, "sites": [["Pr", "2a", 0, 0, 0], ["Os", "4d", 0, 0.5, 0.25], ["Si", "4e", 0, 0, 0.3697]]}}, "values": {"formation_energy_eV_per_atom": -0.743, "energy_above_hull_meV_per_atom": 0, "band_gap_eV": 0.0, "states_at_fermi_level_per_eV_per_atom": 0.46, "unenhanced_sommerfeld_coefficient_mJ_per_K2_per_mol_of_atoms": 1.09, "density_g_per_cm3": 10.9, "volume_Å3_per_atom": 17.6, "magnetic_order_without_4f_moments": "none", "formation_energy_with_spin_orbit_eV_per_atom": -0.743, "band_gap_with_spin_orbit_eV": 0.0, "states_at_fermi_level_with_spin_orbit_per_eV_per_atom": 0.47, "dimensions_of_bonding": 3, "is_polar": false, "nearest_neighbours_Å": {"Os–Si": 2.39, "Pr–Os": 3.26}, "neighbours": {"Pr": "8 Os at 3.26 Å and 8 Si at 3.27 Å [2 more Si at 3.62 Å]", "Os": "4 Si at 2.39 Å, 4 Os at 2.98 Å and 4 Pr at 3.26 Å", "Si": "4 Os at 2.39 Å, 1 Si at 2.69 Å and 4 Pr at 3.27 Å [1 more Pr at 3.62 Å]"}, "lowest_mixture_of_other_formulas": [{"formula": "PrOsSi2", "space_group": "P2_1/m", "share_of_atoms": 0.533, "formation_energy_eV_per_atom": -0.785, "structure_is_by_analogy": true}, {"formula": "PrOs4Si2", "space_group": "Cmmm", "share_of_atoms": 0.467, "formation_energy_eV_per_atom": -0.497, "structure_is_by_analogy": true}], "energy_above_that_mixture_meV_per_atom": -92}, "measured": ["Measured at an unlisted temperature: a = 4.168 Å and c = 9.901 Å (Journal of Alloys and Compounds 363, 217, 2004; COD 1533059). The relaxed volume is 2.3% larger. In the measured cell, the relaxed fractional coordinates put every atom within 0.06 Å of its measured place. One Si atom's nearest Si in the measured crystal lies at 2.58 Å, and in the relaxed one those two lie 2.69 Å apart. Either the calculation or the measurement may be at fault, since published coordinates are often much less sure than the cell.", "Measured: volume 17.20 Å³/atom (diffraction)."], "notes_on_the_results": {"notes": ["The relaxed crystal is itself among the listed phases, one from the Materials Project, and the Materials Project or the COD lists a sample in its space group.", "No lower state came from starting with parallel or opposed spins."]}, "run_times": {"relaxation_and_ground_state": ["Our DFT code, r²SCAN single point, 13 runs: from 6 s (5 atoms, 392 k-points, light settings) to 19 s (10 atoms, 216 k-points, spin-polarised, light settings) on 4 vCPUs (AMD EPYC), summing to 2.2 min.", "Our DFT code, r²SCAN relaxation (5 atoms, 512 k-points, 6 steps): 14 s on 4 vCPUs (AMD EPYC).", "Our DFT code, r²SCAN single point with band energies (5 atoms, 512 k-points, bands at 210 k-points): 10 s on 4 vCPUs (AMD EPYC)."]}}